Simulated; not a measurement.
{"title": "SiF₂ leaving (*Ge)SiF₃, on Si₀.₅Ge₀.₅(100)-(2×1), with one F on each dimer atom (after 2 F₂), at site 4", "sort": "elimination of a divalent product", "process": "chemical etching, by neutral molecules or atoms in a vacuum, with no ions, light or solvent", "equation": "(*Ge)SiF₃ → *GeF + SiF₂(g)", "notation": "A star marks an atom that is bound to the rest of the solid, a dot a dangling bond, and (g) one molecule or atom in the gas.", "surface": "Si₀.₅Ge₀.₅(100)-(2×1), with one F on each dimer atom. It was made from the H-ended face, with F in place of each H. The surface had already been through (*Ge)₂(*GeF)SiF + F₂(g) → (*Ge)₂SiF₂ + *GeF₂. Then came (*Ge)₂SiF₂ + F₂(g) → (*Ge)SiF₃ + *GeF. Each earlier step gave the lowest such product that a search found, whatever its barrier.", "series": [{"series": "A surface atom hands back one end group and leaves with two (the atom's end groups: F₃; the atom's bonds to the solid: 1; the earlier steps: 2 × F₂; the group that moves: F)", "what_changes": "the surface and its site", "here": "Si₀.₅Ge₀.₅(100)-(2×1), with one F on each dimer atom; site 4; (*Ge)SiF₃"}, {"series": "A surface atom hands back one end group and leaves with two (the surface: Si₀.₅Ge₀.₅(100)-(2×1), with one X on each dimer atom; the site: atom 53, (*Ge)SiX₃; the atom's end groups: X₃; the atom's bonds to the solid: 1; the earlier steps: 2 × X₂; the group that moves: X)", "what_changes": "the halogen X", "here": "F"}], "method": {"slab": "The slab was cut from the bulk crystal, with 7 atomic layers and an H-capped back. The lowest 2 layers and their H are held. For this record DFT relaxed all but the 32 held atoms of the slab's 84 (Ge₂₈Si₂₈H₁₆F₁₂), in a periodic cell of 11.07 by 11.07 Å at 90° (1.22 nm²) that is 25 Å high.", "dft": "Plane-wave PAW DFT, with a cutoff of 570 eV (around which the plane waves fade out), a 2×2 mesh of k-points shifted from Γ by 0.5 and 0.5 of a step, Gaussian smearing of 0.01 eV and a dipole correction. Each gas is one molecule in a box, at the same cutoff. Structures were converged on r²SCAN+rVV10's own forces, to 0.03 eV/Å unless a doubt says otherwise, by our optimiser, in which a learned potential only chooses the next point. Each energy is then a single point with a search for lower electronic states, magnetic ones included. The values in HSE06-D3(BJ), rev-vdW-DF2 and RPBE are such single points on r²SCAN+rVV10's structures, and not those methods' own minima or saddles. RPBE has no dispersion term, so can put a state that dispersion binds, as it does a large adsorbed molecule, far too high.", "search": "Paths were searched with the potential PET-MAD (PET-MAD-S 1.6, learned from r²SCAN without spin), with D3(BJ) added. From 3 choices of reacting atoms it relaxed 336 poses with the bonds half made, tried to climb from 51 of them to saddles, and drove the bonds from 30 other starts, and found 5 paths, repeats included. 3 of the lowest paths were then tried in DFT. The record gives the lowest, preferring those without side reactions. Each saddle has a negative curvature in DFT, and was followed down on both sides. A lower path, or another reaction altogether, may exist. Beside those counts, a second search from 40 new starts, with another learned potential, offered DFT no further path. The lowest product was also sought by a second search, from new starts.", "clusters": "A value “on a cluster” is the slab's in HSE06-D3(BJ), plus the named method's less HSE06-D3(BJ)'s on H17F3Ge7Si2, which is cut from each structure around the reacting atoms, with H on its 17 cut bonds. A gas is its own cluster. Those runs are the DFT code's, all-electron and scalar-relativistic, with the functionals in x2c-TZVPPall with added diffuse functions, and with no counterpoise correction. Whatever the cluster leaves out, such as most of a molecule's binding by dispersion, stays the hybrid's. As a test of the cut, the change from r²SCAN+rVV10 to HSE06-D3(BJ) in the reaction energy differs by 0.01 eV between cluster and slab, or 0% of that value.", "zero_point_terms": "They are harmonic, from the vibrations of 8 atoms at and around the reacting bonds, with all the others held.", "warnings": "The optimiser's points go through the program's interface for dynamics, which can warn of a trajectory's energy whenever the search jumps to an unrelated structure. A real change of electronic state at a given structure shows against its single point, and is then listed as a doubt."}, "known_errors": ["Against seven measured activation energies of eliminations from silanes, halodisilanes and germanes in the gas, r²SCAN+rVV10 with zero-point terms was off by 0.18 eV on average (8%), and missed our mark on the changes between like reactions (0.28 eV off, or about 100% of their mean size). On those molecules ωB97M-V (7%) and CCSD(T) (5%) met our marks. Taking SiF₂, SiCl₂, GeCl₂ or GeBr₂ out of a whole dimer on a perfect (100) terrace needed about twice the energy that their measured desorption temperatures imply (2.1 eV or 93% more, for an assumed prefactor of 10¹⁴ per second), which missed our mark, so a real face probably loses them by another route.", "In a random 44 steps with a whole barrier, a harder search from another seed moved that by a mean 0.04 eV (3%), and lowered no highest saddle by over 0.05 eV, but in two it found only a barrier 0.3 or 0.5 eV (5 or 48%) higher. Of eight with a partial or stray path, it lowered one by 1.05 eV (75% of those barriers' mean). Of 11 with no barrier, it gave a saddle in one. ", "Energies are electronic ones, extrapolated to no smearing, with no zero-point, thermal or entropy terms and no spin–orbit coupling. They hold for this slab and coverage, and the slab's size wasn't varied for this case.", "A surface that earlier steps prepared may not be in its lowest form. ", "The earlier steps leave the group in a pit, where its neighbours' new atoms can press on it, and its leaving relieves that strain. "], "doubts": ["The alloy is one random arrangement, with each layer half Ge and every dimer Si–Ge, whereas Ge gathers at a real face.", "Some of these results are doubtful; see the notes after them."], "reacting_bonds": {"mechanism_searched": "The reacting Si atom hands F to the Ge atom below it, and leaves.", "site_and_mechanism": "directly", "bonds_to_form": ["Ge46–F77"], "bonds_to_break": ["Si53–F77", "Si53–Ge46"]}, "outcome": "Two saddles were found on the path. After that the new bonds are made, but what leaves had to be dragged off, and fell back when it was let go, so the path's end is no minimum. The path's end lies 0.56 eV above saddle 2, so the whole step needs more than its barrier. The step's largest rise is from the surface before the step to the products apart. On its path the group first parts from its back bond, and only then hands over its F.", "values": [{"quantity": "barrier, for a part of the step", "definition": "The energy of saddle 2 less that of the surface before the step. It's the path's largest rise from a minimum to a later saddle. Another of the path's saddles or minima, which is less sure or has reacted further, would give 2.65 eV in ωB97M-V on a cluster.", "eV": {"r²SCAN+rVV10": 2.73, "HSE06-D3(BJ)": 2.71, "rev-vdW-DF2": 2.29, "RPBE": 2.37, "ωB97M-V on a cluster": 2.49}, "agreement": "The slab's 3 methods with dispersion span 0.44 eV, or 16% of r²SCAN+rVV10's value.", "zero_point_term_to_add_eV": {"r²SCAN+rVV10": -0.07}}, {"quantity": "largest rise", "definition": "Each method's own largest rise from one state to a later one, between the reactants and the products, among the states that it calculated. In r²SCAN+rVV10 it's from the surface before the step to the products apart.", "eV": {"r²SCAN+rVV10": 3.46, "HSE06-D3(BJ)": 3.36, "rev-vdW-DF2": 2.85, "RPBE": 2.37, "ωB97M-V on a cluster": 3.12}, "agreement": "The slab's 3 methods with dispersion span 0.61 eV, or 18% of r²SCAN+rVV10's value.", "zero_point_term_to_add_eV": {"r²SCAN+rVV10": -0.1}}, {"quantity": "reaction energy", "definition": "The energy of the products apart less that of the surface before the step. It's negative where the step releases energy. The surface after was relaxed from this path's end, and may not be in its lowest form.", "eV": {"r²SCAN+rVV10": 3.46, "HSE06-D3(BJ)": 3.36, "rev-vdW-DF2": 2.85, "RPBE": 2.1, "ωB97M-V on a cluster": 3.12}, "agreement": "The slab's 3 methods with dispersion agree on the sign, and span 0.61 eV, or 18% of r²SCAN+rVV10's value. RPBE, without dispersion, has the same sign as r²SCAN+rVV10.", "zero_point_term_to_add_eV": {"r²SCAN+rVV10": -0.1}}], "notes": ["Where two minima follow each other on the path, the saddle between them wasn't located. They can differ in conformation or in bonding.", "A separate search over sites and conformers found no product of this equation alone that lies more than 0.05 eV below this path's.", "No rate is given, since the barrier or the vibrations that were calculated don't support one.", "HSE06-D3(BJ)'s values, and those on a cluster that build on them, are less sure, since the program warned of saddle 1 (dispersion reference change)."], "states": {"about": "All of these are r²SCAN+rVV10's, unless a key names another method. An atom's number is its place in the cell, and a bonded neighbour is any atom within about 1.3 times the sum of the covalent radii, which at a saddle can be a mere contact. Energies count from the surface before the step, with any arriving gas far away. An imaginary wavenumber is from DFT's curvature along a direction that the optimiser's model gave, so its size is a lower limit. Bader's charges are left out where their basins were doubtful, and on a slab with covalent bonds between like atoms, where their signs can mislead. Löwdin's are on another scale, and are too positive by the electrons that their orbitals miss, as their mean shows. A slab's gap and edges are those of the whole thin slab at its k-points, surface states and underside included, so they aren't the material's own. Those points omit Γ, so they can overstate even the slab's gap, and serve only to compare states. Where a molecule has no bound empty level, its LUMO is a state of its box. The dipole is the whole cell's, and is positive where its positive end is on top.", "in_order": [{"state": "the surface before the step", "is": "a minimum", "energy_eV": 0.0, "lengths_Å": {"Ge46–F77": 3.36, "Si53–F77": 1.59, "Si53–Ge46": 2.36}, "bonded_neighbours_Å": {"Ge46": "Si53 2.36, Ge54 2.43, Ge33 2.44, Ge38 2.45", "Si53": "F83 1.56, F81 1.59, F77 1.59, Ge46 2.36", "F77": "Si53 1.59"}, "loewdin_charges_e": {"Ge46": -0.1, "Si53": 1.74, "F77": -0.47, "mean of all atoms": 0.04}, "gap_eV": {"r²SCAN+rVV10": 1.58, "HSE06-D3(BJ)": 2.01}, "band_edges_from_the_vacuum_eV": {"r²SCAN+rVV10": {"highest_filled": -7.2, "lowest_empty": -5.62}, "HSE06-D3(BJ)": {"highest_filled": -7.56, "lowest_empty": -5.55}}, "dipole_e_Å": -1.47}, {"state": "the path's start", "is": "a minimum", "energy_eV": 0.0, "lengths_Å": {"Ge46–F77": 3.4, "Si53–F77": 1.56, "Si53–Ge46": 2.36}}, {"state": "saddle 1", "is": "a saddle", "energy_eV": 2.02, "lengths_Å": {"Ge46–F77": 2.97, "Si53–F77": 1.59, "Si53–Ge46": 3.1}, "angles_deg": {"Si53–F77–Ge46": 79, "Si53–Ge46–F77": 30}, "imaginary_wavenumber_per_cm": 97, "bonded_neighbours_Å": {"Ge46": "Ge38 2.45, Ge33 2.46, Ge54 2.47", "Si53": "F83 1.58, F77 1.59, F81 1.60, Ge41 2.59", "F77": "Si53 1.59"}, "loewdin_charges_e": {"Ge46": 0.2, "Si53": 1.61, "F77": -0.45, "mean of all atoms": 0.04}, "gap_eV": {"r²SCAN+rVV10": 0.73, "HSE06-D3(BJ)": 0.98}, "dipole_e_Å": -1.49, "other_bonds_since_the_reactants": "Ge41–Si53 formed"}, {"state": "intermediate 1", "is": "a minimum", "energy_eV": 1.88, "lengths_Å": {"Ge46–F77": 2.99, "Si53–F77": 1.58, "Si53–Ge46": 3.61}, "other_bonds_since_the_reactants": "Ge41–Si53 and Ge46–F84 formed, and Ge36–Ge41 parted"}, {"state": "saddle 2", "is": "a saddle", "energy_eV": 2.73, "lengths_Å": {"Ge46–F77": 1.89, "Si53–F77": 1.91, "Si53–Ge46": 3.5}, "angles_deg": {"Si53–F77–Ge46": 134, "Si53–Ge46–F77": 23}, "imaginary_wavenumber_per_cm": 49, "bonded_neighbours_Å": {"Ge46": "F77 1.89, Ge54 2.44, Ge33 2.45, Ge38 2.45", "Si53": "F83 1.60, F81 1.68, F77 1.91", "F77": "Ge46 1.89, Si53 1.91"}, "loewdin_charges_e": {"Ge46": 0.46, "Si53": 1.09, "F77": -0.41, "mean of all atoms": 0.04}, "gap_eV": {"r²SCAN+rVV10": 1.22, "HSE06-D3(BJ)": 1.74}, "dipole_e_Å": -1.54}, {"state": "intermediate 2", "is": "a minimum", "energy_eV": 2.6, "lengths_Å": {"Ge46–F77": 1.97, "Si53–F77": 1.87, "Si53–Ge46": 3.73}}, {"state": "the path's end", "is": "no minimum, but the point to which the atoms were dragged", "energy_eV": 3.28, "lengths_Å": {"Ge46–F77": 1.76, "Si53–F77": 4.24, "Si53–Ge46": 5.95}}, {"state": "the surface after the step", "is": "a minimum", "lengths_Å": {"Ge46–F77": 1.75}, "bonded_neighbours_Å": {"Ge46": "F77 1.75, Ge33 2.43, Ge54 2.44, Ge38 2.50", "F77": "Ge46 1.75"}, "loewdin_charges_e": {"Ge46": 0.61, "F77": -0.46, "mean of all atoms": 0.04}, "gap_eV": {"r²SCAN+rVV10": 1.58, "HSE06-D3(BJ)": 2.0}, "band_edges_from_the_vacuum_eV": {"r²SCAN+rVV10": {"highest_filled": -7.25, "lowest_empty": -5.67}, "HSE06-D3(BJ)": {"highest_filled": -7.59, "lowest_empty": -5.59}}, "dipole_e_Å": -1.49}, {"state": "the leaving gas", "is": "a molecule of SiF₂", "bonded_neighbours_Å": {"Si53": "F81 1.60, F83 1.60"}, "loewdin_charges_e": {"Si53": 1.11, "mean of all atoms": 0.06}, "homo_lumo_gap_eV": {"r²SCAN+rVV10": 4.47, "HSE06-D3(BJ)": 5.39}}]}, "structures": {"about": "Positions in Å of the reacting groups and the atoms that hold them, with the vacuum along +z. The minima and saddles are r²SCAN+rVV10's. The slab is periodic in its plane, so two bonded atoms may be printed a cell apart.", "the path's start": "Ge33 2.80 5.53 12.56; Ge38 -0.04 8.22 12.50; Ge41 4.22 4.11 13.96; Ge46 1.44 6.96 13.99; Si53 1.13 5.59 15.89; Ge54 2.34 8.95 15.06; F77 0.23 6.12 17.05; F81 0.80 4.07 15.58; F83 2.63 5.52 16.42", "saddle 1": "Ge33 2.83 5.40 12.55; Ge38 -0.03 8.28 12.45; Ge41 3.77 4.43 14.59; Ge46 1.47 6.96 13.88; Si53 1.96 5.11 16.32; Ge54 2.29 8.94 15.12; F77 1.06 6.35 16.76; F81 0.91 3.93 16.07; F83 2.82 4.77 17.59", "saddle 2": "Ge33 2.78 5.46 12.63; Ge38 -0.05 8.26 12.46; Ge41 4.23 4.11 14.05; Ge46 1.53 7.12 13.94; Si53 1.50 4.88 16.63; Ge54 2.41 9.07 15.11; F77 1.08 6.48 15.66; F81 1.03 3.97 15.30; F83 0.08 4.89 17.37", "the surface after the step": "Ge33 2.82 5.50 12.54; Ge38 -0.02 8.19 12.54; Ge41 4.23 4.11 13.95; Ge46 1.58 6.97 14.02; Ge54 2.37 9.00 15.14; F77 1.42 5.92 15.41"}, "notes_on_the_results": {"doubts": ["By intermediate 1, Ge36–Ge41 parted too. The equation doesn't show that, and the energies include it.", "Another proposed path, which might be lower, came to nothing in DFT. What was to leave only moved into another bond.", "At saddle 2 none of the step's own bonds is clearly forming or breaking: each is either well beyond a bond's length or little changed by the unstable mode, in which F83 moves most. So it's either a very loose saddle or that of another motion on the way, such as a group's turning. Values that rest on it are this path's, and a better path may lie lower."]}, "run_times": ["r²SCAN+rVV10 relaxation, with the learned potential PET-MAD choosing the steps, 14 runs (80 to 84 atoms): 41 to 88 s each on 16 vCPUs (AMD EPYC, AMD EPYC 9R45, Intel Xeon 6975P-C).", "r²SCAN+rVV10 single point, with a search for lower electronic states, 20 runs (80 to 84 atoms): 64 to 346 s each on 16 vCPUs (AMD EPYC, Intel Xeon).", "search for the lowest product with the learned potential PET-MAD and D3(BJ), 3 runs (82 to 84 atoms): 188 to 276 s each on 16 vCPUs (AMD EPYC, Intel Xeon).", "r²SCAN+rVV10 relaxation of a molecule in the DFT code, with the learned potential PET-MAD choosing the steps, 3 runs (2 to 3 atoms): 16 to 34 s each on 8 vCPUs (AMD EPYC, AMD EPYC 9755).", "r²SCAN+rVV10 single point of a molecule in the DFT code, with a search for lower electronic states, 3 runs (2 to 3 atoms): 18 to 45 s each on 8 vCPUs (AMD EPYC, AMD EPYC 9755).", "relaxations with the learned potential PET-MAD and D3(BJ) (84 atoms): 148 s on 8 vCPUs (Intel Xeon).", "search for the step's paths with the learned potential PET-MAD and D3(BJ), 2 runs (84 atoms): 5,240 to 5,577 s each on 16 vCPUs (AMD EPYC, Intel Xeon).", "starts for a second search with the learned potential PET-MAD and D3(BJ), 2 runs (84 atoms): 219 to 337 s each on 8 vCPUs (AMD EPYC).", "searches for saddles and their ends with a learned potential, and not DFT, 2 runs (84 atoms): 30 to 157 s each on one shared H100.", "r²SCAN+rVV10 search for saddles and their ends in the DFT code, with the learned potential PET-MAD choosing the steps, 2 runs (84 atoms): 3,764 to 8,952 s each on 16 vCPUs (AMD EPYC, Intel Xeon).", "first guesses at the step's saddles with the learned potential PET-MAD and D3(BJ) (84 atoms): 272 s on 16 vCPUs (AMD EPYC).", "relaxations with a learned potential, and not DFT (81 atoms): 13 s on one shared H100.", "checks of the proposed structures with the learned potential PET-MAD and D3(BJ) (84 atoms): 41 s on 8 vCPUs (AMD EPYC).", "rev-vdW-DF2 single point of a molecule in the DFT code, with a search for lower electronic states, 2 runs (3 atoms): 18 to 41 s each on 8 vCPUs (AMD EPYC, Intel Xeon).", "RPBE single point of a molecule in the DFT code, with a search for lower electronic states, 2 runs (3 atoms): 8 to 20 s each on 8 vCPUs (AMD EPYC, Intel Xeon).", "HSE06-D3(BJ) single point of a molecule in the DFT code, with a search for lower electronic states, 2 runs (3 atoms): 15 to 47 s each on 8 vCPUs (AMD EPYC, Intel Xeon).", "ωB97M-V single point of a molecule in the DFT code, with a search for lower electronic states (3 atoms): 119 s on 8 vCPUs (Intel Xeon).", "rev-vdW-DF2 single point, with a search for lower electronic states, 2 runs (81 to 84 atoms): 68 to 169 s each on 16 vCPUs (AMD EPYC, Intel Xeon).", "RPBE single point, with a search for lower electronic states, 2 runs (81 to 84 atoms): 46 to 77 s each on 16 vCPUs (AMD EPYC).", "HSE06-D3(BJ) single point, with a search for lower electronic states (84 atoms): 19 s on one H200.", "ωB97M-V single point, with a search for lower electronic states (84 atoms): 59 s on one H100.", "HSE06-D3(BJ) single point, with a search for lower electronic states (81 atoms): 1,065 s on 16 vCPUs (Intel Xeon).", "ωB97M-V single point, with a search for lower electronic states (81 atoms): 3,306 s on 16 vCPUs (Intel Xeon).", "r²SCAN+rVV10 force constants by finite differences in the DFT code, 5 runs (81 to 84 atoms): 298 to 1,243 s each on 16 vCPUs (AMD EPYC, Intel Xeon, Intel Xeon 6975P-C).", "r²SCAN+rVV10 force constants by finite differences in the DFT code, 2 runs (3 atoms): 48 to 138 s each on 8 vCPUs (AMD EPYC, Intel Xeon).", "rev-vdW-DF2 single points on 3 structures in the DFT code, with a search for lower electronic states (84 atoms): 608 s on 16 vCPUs (Intel Xeon).", "RPBE single points on 3 structures in the DFT code, with a search for lower electronic states (84 atoms): 205 s on 16 vCPUs (AMD EPYC).", "HSE06-D3(BJ) single points on 3 structures in the DFT code, with a search for lower electronic states (84 atoms): 60 s on one H100.", "single points of a molecule or a capped cluster in HSE06-D3(BJ), ωB97M-V, r²SCAN+rVV10, in a triple-zeta basis, in the DFT code, 3 runs (29 atoms): 37 to 69 s each on 16 vCPUs (AMD EPYC, Intel Xeon).", "single points of a molecule or a capped cluster in HSE06-D3(BJ), ωB97M-V, r²SCAN+rVV10, in a triple-zeta basis, in the DFT code, 2 runs (3 to 26 atoms): 5 to 43 s each on 8 vCPUs (AMD EPYC)."]}